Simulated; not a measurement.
{"formula": "PdTl2", "space_group": "I4/mcm", "property": "Bader charges", "method": {"name": "r²SCAN, with Bader's analysis of the density", "program": "our DFT code", "known_error": "In our tests on over 100 crystals, our DFT code's and VASP's mean charges of an element differed by 0.01 e in the median, and by about 0.3 e at most, in perchlorates, where our DFT code's match a calculation with all the electrons."}, "notes": ["A Bader charge is not an oxidation state: in a salt it's usually smaller, and in an alloy it also counts how the atoms share the space.", "Our own script averages the atoms' charges, and gives any maximum of the density on a bond between two like atoms of a non-metal or metalloid to those atoms.", "Electrons between the atoms, as in an electride, count as an atom's unless the density has a maximum there.", "The values leave out spin–orbit coupling."], "caution": "The crystal's structure or ground state is in some doubt; see the notes after the results.", "structure": {"cell": {"a": 6.791, "c": 5.865}, "sites": [["Pd", "4a", 0, 0, 0.25], ["Tl", "8h", 0.1671, 0.6671, 0]], "relaxed_in": "r²SCAN", "starting_structure": "a measured one from the Crystallography Open Database"}, "values": {"mean_charges_e": {"Pd": -0.35, "Tl": 0.17}, "mean_basin_volumes_Å3": {"Pd": 18.7, "Tl": 24.5}}, "ground_state": {"method": "r²SCAN", "program": "our DFT code", "energy_above_hull_meV_per_atom": 5, "magnetic_order": "none"}, "notes_on_the_results": {"notes": ["The remaining notes are on the crystal's structure and ground state.", "Learned potentials relaxed some other structures of this formula and put them higher, and DFT didn't calculate them, so one may still be lower."]}, "run_times": {"this_property": ["Our DFT code, r²SCAN single point with Bader charges (6 atoms, 9×9×9 k-mesh): 12 s on 4 vCPUs (AMD EPYC)."]}}